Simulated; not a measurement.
{"defect": "a dangling bond on Si, backed by three C", "passivant": "P in place of the Si", "place": "0.7 Å into the 4H-SiC from interface 1, the Si face, (0001), of 4H-SiC under nitrided SiO₂", "stack": "nitrided SiO₂ on the polar faces of 4H-SiC", "series": ["one dangling bond's passivants (at H183, a dangling bond on Si, backed by three C) in a stack of nitrided SiO₂ on the polar faces of 4H-SiC, by the passivant"], "model": "The clean cell has 283 atoms and is 11.1 × 11.1 Å in the plane. It repeats 15 Å of 4H-SiC and 12 Å of amorphous SiO₂, with no vacuum. In the plane the 4H-SiC has r²SCAN's lattice constant (a = 3.078 Å). The film is one small, fully bonded network of about 2.3 g/cm³, which stands in for the glass. It has five N atoms near interface 1, but its band edges and permittivity are taken as the pure oxide's. Interface 1 has six Si–O and five Si–N bonds to the film, with one C adatom on three Si. Interface 2 has three C–Si and three C–O bonds to the film, with eight threefold N atoms in place of C. The cell is one of 48 networks that were annealed by switching bonds under a model of springs, with three H atoms on chosen sorts of site. The learned potential PET-MAD relaxed the lowest, and r²SCAN chose among eight for a low energy, a clean gap, a small field in the channel and a usual density. The cell was aged until 47 anneals and pushes with PET-MAD proposed nothing that r²SCAN put 0.01 eV lower. r²SCAN then relaxed its atoms and its period. A real interface has many local structures, and this is only one.", "method": "Plane-wave PAW DFT in our DFT code, with waves that fade out about a cutoff of 510 eV and end at 561, the one k-point (¼, ¼, ¼) and 0.01 eV of Gaussian smearing. The meta-GGA r²SCAN and the screened hybrid HSE06 each relaxed all the atoms, at a fixed lattice. The learned potential PET-MAD, which knows no charge, relaxed 12 starts of the bare defect and 17 with the passivant, and proposed their forms. Rough neutral single points, and then the relaxed states' orbitals, suggested which charges could be stable with the Fermi level between about -1.6 and 4.7 eV on HSE06's scale below. No charge past ±4 was tried, nor past ±2 in a cell that differs from the clean one only by an O atom or an added H. r²SCAN relaxed the likeliest forms, and any that were built by rule, with the charge +1, 0 or −1 when bare and +2, +1, 0 or −2 with the passivant. HSE06 relaxed the lowest of them, and further starts. Each charge's lowest state was then solved again with a free spin and a search for lower electronic states. A charge counts only if it stays at the defect, and its periodic images are removed by this study's own solution of Komsa and Pasquarello's model for layered dielectrics. The single points are only of the charges that HSE06 holds. So small a cell can't show a shallow level. A layer's band edges are calculated apart, in the same functional on a k-mesh, and lined up by the potential at its inner atoms. They are the bulk material's, and lack a thin layer's confinement, though a monolayer's are those of the lone sheet. A crystal's have r²SCAN's shift from spin–orbit coupling, which nothing else has, and a glass's lie in the tails of its bands. No energy has vibrations or temperature.", "known_errors": "Against 10 measured activation energies of H₂'s reaction with dangling bonds and of the H's loss, with zero-point terms, HSE06 was 0.35 eV off on average (16% of their size). That missed our marks, but beat predicting no change between like cases. The others' mean misses were: HISS 0.36 eV (17%), r²SCAN 0.39 eV (18%). At the Si and Ge of a channel, its barriers counted from H₂ in the gas were on average 0.33 eV too low (21%), and its energies to free an H atom 0.48 eV too high (18%). Some of the measured barriers count from H₂ dissolved in the oxide, which could move that first error by 0.1 eV (6%) either way. Those are all in Si, SiGe, SiC or SiO₂, and no other material's, passivant's or step's energy was checked. r²SCAN's anharmonic X–H stretches were on average 2.6% from 12 measured ones, some of them on free surfaces. That failed our check, as it did no better between like cases than predicting no change. Against 10 measured levels of dangling bonds at Si and SiC under SiO₂, HSE06 was 0.58 eV off on average (28% of the gap). That failed our check, as it did no better between like cases than predicting no change. On Si its +1/0 levels were on average 0.31 eV too low (28%), and its 0/−1 levels 0.13 eV too high (12%). On SiC those of a C adatom over a second-layer C, which may not be the measured centre, were 2.01 eV too high (62%). On the hollow site, which was tried afterwards, its +1/0 level was 0.43 eV too low (13%), and its 0/−1 level 0.92 eV too high (28%). Against 46 measured levels of main-group defects in bulk crystals, placed in the middle of such stacks' channels, HSE06 gave a value for 43, and was 0.13 eV off on average (7% of the gap). That missed our marks, but beat predicting no change between like cases. Against 24 measured levels of transition metals placed likewise, HSE06 was 0.18 eV off on average (13% of the gap). That passed our check. Against 9 measured levels in insulators, which are less surely assigned, HSE06 gave a value for 7, and was 0.54 eV off on average (8% of the insulator's calculated gap), mostly too low. That missed our marks, but beat predicting no change between like cases. Against 36 measured valence offsets at insulators, HSE06 was 0.73 eV off on average (36% of their size), mostly too low. That missed our marks, but beat predicting no change between like cases. HSE06's isotropic hyperfine couplings were a median of 22% from 9 measured ones. That missed our marks, but beat predicting no change between like cases. A 4×4 k-mesh moved r²SCAN's formation energies of seven defects by up to 0.03 eV (about 1%) in a stack on Si that is 12 Å wide, and a Si vacancy's by 0.18 eV (about 5%) in one of 11 Å. The search for forms had one round unless the method says two, and it can miss a lower one, above all in a glass. After one round, a harder search put some charge over 0.1 eV lower in r²SCAN in 18 of 70 random defects, by 0.55 eV on average (19% of those formation energies) and up to 1.3. After two, a third round did so in 8 of 50 others, by 0.47 eV on average (23% of those formation energies) and up to 1.0. A state with fewer than two unpaired electrons had our DFT code's light search for lower electronic states, and its standard one lowered none of 180 such states. In 139 defects, VASP's r²SCAN levels on the same structures differed by 0.02 eV on average (0.8% of the first layer's HSE06 gap). In 73 cases drawn at random, a wider search from another seed found a passivated form over 0.1 eV lower in r²SCAN for 21, by up to 3.44 eV (74% of its binding energy). In 69 cases, VASP's r²SCAN binding energy on the same structures differed by 0.03 eV on average (0.5%).", "notes": ["With the passivant: At a level outside the gap of 4H-SiC, one of the two charges would in time give its carrier to those bands. It stays at the defect here, since this thin cell's gap is wider or its own atoms hold it."], "conventions": "Edges, levels and orbitals count from each functional's own valence edge of 4H-SiC, where that layer comes nearest to the bare defect. A built-in field makes that edge vary with depth, which moves any energy that changes the charge. A binding energy is what it takes to remove the passivant, and a reaction energy is negative where passivation gives energy off. A solid element has its r²SCAN structure, a dense k-mesh, and no spin unless it's Cr, Mn, Fe, Co or Ni. An energy at an edge or at mid-gap has the Fermi level there in 4H-SiC, and each defect in its lowest held charge. Atoms keep their numbers in the clean stack, added ones follow those, and z runs across the layers. Each near atom is at its periodic image nearest the defect, so a bond may cross the cell's edge. An IAO charge is an atom's charge in our DFT code's intrinsic atomic orbitals.", "band_edges_eV": {"HSE06": {"4H-SiC": {"valence": 0.0, "conduction": 3.13}, "amorphous SiO₂": {"valence": -2.55, "conduction": 4.92}}, "HISS": {"4H-SiC": {"valence": 0.0, "conduction": 3.67}, "amorphous SiO₂": {"valence": -2.93, "conduction": 5.61}}, "TASK": {"4H-SiC": {"valence": 0.0, "conduction": 2.96}, "amorphous SiO₂": {"valence": -2.38, "conduction": 6.11}}, "r²SCAN": {"4H-SiC": {"valence": 0.0, "conduction": 2.6}, "amorphous SiO₂": {"valence": -2.12, "conduction": 4.25}}, "G₀W₀ from HSE06, in the bulk crystal, on HSE06's scale, with no like correction to the defect's levels": {"known_error": "G₀W₀'s edges aren't shown to be better than the hybrids'. It has no vertex terms or vibrations, its gap of Si is 1.41 eV, or 26% over the 1.12 measured at room temperature, and a start from r²SCAN made seven crystals' gaps 6 to 15% narrower.", "4H-SiC": {"valence": -0.68, "conduction": 3.01}}}, "reaction_energy_at_mid-gap_eV": {"exchanging atoms with black P and Si": {"HSE06": -0.26, "HISS": -0.2, "r²SCAN": -0.17}}, "effect on the gap of 4H-SiC": {"bare, it has a deep level in the gap; with the passivant, it has a deep level in the gap": ["HSE06", "HISS", "TASK", "r²SCAN"]}, "lowest_held_charges_as_the_Fermi_level_rises_through_that_gap": {"bare": {"HSE06": ["+1", "0", "−1"], "HISS": ["+1", "0", "−1"], "TASK": ["+1", "0", "−1"], "r²SCAN": ["+1", "0", "−1"]}, "passivated": {"HSE06": ["+1", "0"], "HISS": ["+2", "+1", "0"], "TASK": ["+1", "0"], "r²SCAN": ["+1", "0"]}}, "charge_transition_levels_eV": {"bare": {"+1/0": {"HSE06": 1.54, "HISS": 1.82, "TASK": 1.16, "r²SCAN": 1.07}, "0/−1": {"HSE06": 2.83, "HISS": 3.31, "TASK": 2.61, "r²SCAN": 2.44}}, "passivated": {"+2/+1": {"HSE06": -0.12, "HISS": 0.01, "TASK": -0.4, "r²SCAN": -0.44}, "+1/0": {"HSE06": 0.7, "HISS": 1.03, "TASK": 0.35, "r²SCAN": 0.36}}}, "agreement_of_the_functionals": {"all_give_the_reaction_with_the_elements_one_sign": true}, "bare_at_mid-gap_in_HSE06": [{"charge": "0", "net_spin_moment_mu_B": 1, "atoms": [{"atom": "Si177", "bonds_angstrom": {"C163": 1.895, "C161": 1.901, "C164": 1.902}, "bond_angles_degrees": [109.5, 110.6, 111.8], "iao_charge": 0.75, "iao_charge_in_the_clean_stack": 0.9}], "largest_move_of_a_host_atom_angstrom": {"within 5 Å": 0.02, "beyond": 0.01}, "hirshfeld_spins": {"Si177": 0.59}, "hyperfine_couplings_MHz": [{"atom": "Si177", "isotope": "Si-29", "isotropic": -592.8, "principal_values": [-737.1, -521.0, -520.4]}, {"atom": "C161", "isotope": "C-13", "isotropic": 28.4, "principal_values": [23.0, 23.3, 39.0]}, {"atom": "Si146", "isotope": "Si-29", "isotropic": -29.5, "principal_values": [-34.9, -27.2, -26.3]}, {"atom": "Si149", "isotope": "Si-29", "isotropic": -29.6, "principal_values": [-34.9, -27.3, -26.6]}], "localised_orbitals": [{"eV": 0.98, "spin": "up", "filling": 1.0, "share_on_the_near_atoms": 0.86, "largest_shares": {"Si177": 0.51, "C161": 0.08}}, {"eV": 3.31, "spin": "down", "filling": 0.0, "share_on_the_near_atoms": 0.78, "largest_shares": {"Si177": 0.43}}], "included_correction_for_periodic_images_eV": 0.0}], "passivated_in_HSE06": [{"charge": "+2", "net_spin_moment_mu_B": 0, "atoms": [{"atom": "P284", "bonds_angstrom": {"C163": 1.735, "C161": 1.738, "C164": 1.738}, "bond_angles_degrees": [117.2, 118.4, 119.4], "iao_charge": 1.28}], "new_bonds_angstrom": {"C161–P284": 1.74, "C163–P284": 1.74, "C164–P284": 1.74}, "largest_move_of_a_host_atom_angstrom": {"within 5 Å": 0.12, "beyond": 0.04}, "localised_orbitals": [{"eV": 0.49, "spin": "both", "filling": 0.0, "share_on_the_near_atoms": 0.82, "largest_shares": {"P284": 0.38, "C161": 0.09, "C164": 0.08, "C163": 0.08}}], "included_correction_for_periodic_images_eV": 0.31}, {"charge": "+1", "net_spin_moment_mu_B": 1, "atoms": [{"atom": "P284", "bonds_angstrom": {"C163": 1.807, "C164": 1.814, "C161": 1.817}, "bond_angles_degrees": [111.9, 112.9, 113.9], "iao_charge": 0.97}], "new_bonds_angstrom": {"C161–P284": 1.82, "C163–P284": 1.81, "C164–P284": 1.81}, "largest_move_of_a_host_atom_angstrom": {"within 5 Å": 0.06, "beyond": 0.03}, "hirshfeld_spins": {"P284": 0.52}, "hyperfine_couplings_MHz": [{"atom": "P284", "isotope": "P-31", "isotropic": 933.2, "principal_values": [718.8, 719.8, 1360.9]}, {"atom": "C161", "isotope": "C-13", "isotropic": 17.9, "principal_values": [8.9, 9.2, 35.5]}, {"atom": "Si149", "isotope": "Si-29", "isotropic": -24.7, "principal_values": [-34.5, -20.1, -19.5]}, {"atom": "Si146", "isotope": "Si-29", "isotropic": -23.3, "principal_values": [-32.8, -19.0, -18.2]}], "localised_orbitals": [{"eV": 1.25, "spin": "down", "filling": 0.0, "share_on_the_near_atoms": 0.86, "largest_shares": {"P284": 0.47, "C161": 0.08, "C164": 0.07, "C163": 0.07}}], "included_correction_for_periodic_images_eV": 0.08}, {"charge": "0", "net_spin_moment_mu_B": 0, "atoms": [{"atom": "P284", "bonds_angstrom": {"C163": 1.899, "C161": 1.904, "C164": 1.909}, "bond_angles_degrees": [104.1, 105.4, 106.4], "iao_charge": 0.54}], "new_bonds_angstrom": {"C161–P284": 1.9, "C163–P284": 1.9, "C164–P284": 1.91}, "largest_move_of_a_host_atom_angstrom": {"within 5 Å": 0.05, "beyond": 0.02}, "localised_orbitals": [{"eV": 0.25, "spin": "both", "filling": 1.0, "share_on_the_near_atoms": 0.81, "largest_shares": {"P284": 0.44, "C161": 0.09, "C164": 0.08, "C163": 0.08}}], "included_correction_for_periodic_images_eV": 0.0, "near_atoms_angstrom": {"P284": [0.0, 0.0, 0.0], "C163": [1.26, -1.17, -0.81], "C161": [-1.69, -0.53, -0.69], "C164": [0.39, 1.7, -0.77], "Si179": [2.96, -0.67, -0.14], "Si176": [0.95, -2.92, -0.18], "Si180": [2.09, 2.29, -0.16], "Si174": [-3.01, 0.72, -0.17], "Si169": [-0.88, 2.98, -0.15], "Si173": [-2.15, -2.3, -0.04], "Si146": [-1.71, -0.51, -2.61], "Si149": [0.41, 1.73, -2.65], "Si148": [1.28, -1.2, -2.67], "N186": [2.8, -0.47, 1.57], "O232": [1.25, -2.79, 1.43], "O251": [1.84, 2.48, 1.47], "C158": [-0.8, -3.43, -0.71]}}], "charges_tried_and_not_held_with_the_passivant": {"r²SCAN": {"−2": "an electron lay in the stack's own empty states, wholly or in part"}}, "run_times": ["r²SCAN relaxation in our DFT code, 5 runs (282 to 283 atoms): 42 to 131 s each on 16 vCPUs (AMD EPYC).", "search of the defect's forms with the learned potential PET-MAD, 2 runs (282 atoms): 247 to 287 s each on 16 vCPUs (AMD EPYC).", "r²SCAN single point with a search for lower states in our DFT code, 4 runs (282 to 283 atoms): 96 to 151 s each on 16 vCPUs (AMD EPYC).", "r²SCAN rough single points on the proposed forms in our DFT code, 4 runs (282 atoms): 16 to 102 s each on 16 vCPUs (AMD EPYC, Intel Xeon).", "HSE06 relaxation in our DFT code (283 atoms): 272 s on 16 vCPUs (AMD EPYC).", "HSE06 single point with a search for lower states in our DFT code, 4 runs (282 to 283 atoms): 32 to 35 s each on one H100.", "HSE06 relaxation in our DFT code, 3 runs (282 atoms): 15 to 24 s each on one H200.", "HSE06 single point with a search for lower states in our DFT code, 3 runs (282 atoms): 29 to 41 s each on one H200.", "HISS single point with a search for lower states in our DFT code, 4 runs (282 to 283 atoms): 46 to 56 s each on one H200.", "TASK single point with a search for lower states in our DFT code, 4 runs (282 to 283 atoms): 86 to 167 s each on 16 vCPUs (AMD EPYC).", "r²SCAN relaxation in our DFT code, 4 runs (282 atoms): 10 to 21 s each on one H100.", "r²SCAN single point with a search for lower states in our DFT code, 3 runs (282 atoms): 12 to 16 s each on one H100.", "HSE06 relaxation in our DFT code, 3 runs (282 atoms): 17 to 20 s each on one H100.", "HISS single point with a search for lower states in our DFT code, 3 runs (282 atoms): 47 to 49 s each on one H100.", "TASK single point with a search for lower states in our DFT code, 3 runs (282 atoms): 14 to 18 s each on one H100."]}